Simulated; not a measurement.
{"formula": "Sc2Fe2CP2", "space_group": "C2/m", "property": "magnetocrystalline anisotropy and orbital moments", "method": {"name": "r²SCAN with spin–orbit coupling, in the projected form, by second variation, summed by tetrahedra", "program": "dft", "known_error": "On 20 ferromagnetic metals in our tests, given their measured structures and orders, it had the measured easy direction for 16 and the anisotropy constant within a factor of two for 10, but another order can reverse its sign. r²SCAN has no unique form for spins that can tilt. On 60 random magnets with small cells, in the DFT code but with smearing, older PAW data and coarser k-meshes, the spin–orbit part in its multicollinear form, which we trust less, differed from the projected form's by a median of 21%, and had the other sign for 6. In the projected form, second variation came within 10% of self-consistent runs for 56 of the 58 of those that had both."}, "notes": ["In the calculated order, spins are opposed in half of the Fe–Fe pairs at 2.63 Å and in all at 3.52 Å. The real crystal's pattern can be another.", "The anisotropy is for 0 K, and includes the dipolar energy. We haven't tested the orbital moments against measurements.", "The remaining notes are on the crystal's structure and ground state.", "r²SCAN puts the magnetic metals Cr, Fe and Co too low in energy beside many of their compounds, so one that has been made can seem unstable, most of all where that element is among its competing phases."], "caution": "The crystal's structure or ground state is in some doubt; see the notes after the results.", "structure": {"cell": {"a": 10.121, "b": 3.657, "c": 6.255, "beta": 127.63}, "sites": [["Sc", "4i", 0.4363, 0, 0.7004], ["Fe", "4i", 0.2026, 0, 0.0921], ["C", "2a", 0, 0, 0], ["P", "4i", 0.1626, 0, 0.6973]], "relaxed_in": "r²SCAN", "starting_structure": "a calculated one from the Alexandria database"}, "values": {"anisotropy_constant_MJ_per_m3": 0.3, "anisotropy_energy_meV_per_magnetic_atom": 0.085, "easy_axis": "[1 0.93 0.06]", "hard_axis": "[0.33 0.25 1]", "direction_is_clear_of_the_k_point_error": true, "orbital_moments_μB": {"spins along [1 0.93 0.06]": {"Fe": 0.027}, "spins along [−0.18 1 −0.16]": {"Fe": 0.016}}}, "ground_state": {"method": "r²SCAN", "program": "dft", "energy_above_hull_meV_per_atom": 137, "magnetic_order": "antiferromagnetic"}, "notes_on_the_results": {"notes": ["Spin–orbit coupling is added to the collinear state by second variation. In r²SCAN the spin moments within atomic spheres are Fe ±0.93 μB.", "The easiest direction is [1 0.93 0.06]. Spins along [−0.18 1 −0.16] cost 0.085 meV per magnetic atom more, and along [0.33 0.25 1], the hardest, 0.111. The barrier between the first two is K = 0.298 MJ/m³, to within about 0.007 from the k-points and how they are summed. The order has less symmetry than the crystal, and this is for the domain whose spins are reversed by the shortest step along [110] and kept by that along [1 −1 0].", "In meV per magnetic atom, the energy along [−0.18 1 −0.16] less that along [1 0.93 0.06] is made of +0.077 from spin–orbit coupling in second variation with smearing, +0.004 from removing the smearing and +0.004 from the dipolar fields between the atoms (without a sample's shape). Half the change in each element's spin–orbit energy is Sc +0.007, Fe +0.068, C +0.000, P +0.002. That splits what two elements cause together equally between them, and would add up to the first part if second order were exact.", "Orbital moments are means over a site's atoms, projected on orthogonalised (Löwdin) atomic orbitals, in second variation, and positive where parallel to the atom's spin.", "The dipolar part is summed over the spin density of the run without spin–orbit coupling. It leaves out each atom's field on itself, taking an atom to be all the points that lie nearest to it. With touching spheres as the atoms, it would be +0.003 meV per magnetic atom, in place of +0.004.", "In its projected form, r²SCAN sees the spin density only along the direction that is being tested, so a tilt of the spins away from that direction has no exchange field.", "The finest k-mesh has 1,800 points. The directions' energies are summed on it by tetrahedra, which have no smearing but converge more slowly with the k-mesh. The density, the spin and orbital moments and the elements' shares have a Gaussian smearing of 0.1 eV. The PAW data and the cutoff, of 561 eV, are the defaults of the DFT code.", "The remaining notes are on the crystal's structure and ground state.", "DFT often gives a metal weak moments that the real one lacks, so this one's may not be real."]}, "run_times": {"this_property": ["r²SCAN single point (14 atoms, 225 k-points, spin-polarised): 30 s on 8 vCPUs (Intel Xeon).", "NumPy and SciPy, dipolar sum over the spin density: 3 s on 8 vCPUs (Intel Xeon).", "r²SCAN single point with force-theorem magnetic anisotropy, continued from the converged state (14 atoms, 225 k-points, 1,800-point k-mesh for the non-self-consistent bands, spin-polarised): 10 min on 8 vCPUs (Intel Xeon).", "Together these used 85 vCPU-minutes."]}}